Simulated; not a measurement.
{"material": "A free film of monoclinic (P2₁/c) Hf0.5Zr0.5O2 with (011) faces, 7 layers of cations thick, at its crystal's own lattice, bare", "series": ["A free film of monoclinic (P2₁/c) Hf0.5Zr0.5O2 with (011) faces, at its crystal's own lattice, bare. What changes is the thickness.", "A free film of a compound in the phase monoclinic (P2₁/c) with (011) faces, 7 layers of cations thick, at its crystal's own lattice, bare. What changes is the compound.", "A free film of Hf0.5Zr0.5O2 with faces that come from the fluorite cube's {110}, 7 layers of cations thick, at its crystal's own lattice, bare. What changes is the phase and its face."], "method": "Plane-wave PAW DFT in VASP 6.6.1, with static nuclei and a 600 eV cutoff, on a neutral periodic film of Zr7Hf7O28 with 14 Å of vacuum and a dipole correction. It was cut from the crystal's r²SCAN+rVV10 structure (indexed on a cell of 5.107, 5.209 and 5.268 Å at 90.0°, 99.2° and 90.0°), with a face of 5.107 × 7.409 Å at 83.5°. Hf and Zr fill alternate planes, which cross the film. Energies are on a 3×1 k-mesh that is shifted off Γ. Levels are on a 2×2 one with Γ, which can miss a band's edge, and so are HSE06's energies, as differences from r²SCAN+rVV10's. One-shot HSE06 is HSE06's energy and levels on r²SCAN+rVV10's orbitals, without self-consistency. There is no vibrational energy, substrate or electrode. The learned potential PET-MAD, with an electrostatic term of ours, relaxed 948 arrangements of a face on 2 cuts between the layers of cations, with the inside held, and then 21 whole films. It also relaxed 4 starts made from the forms that like films take at another thickness or strain, in a smaller cell or in a like compound, or from its own with Hf and Zr exchanged. With steps from PET-MAD, r²SCAN+rVV10 relaxed 3 structures, and this is the lowest that keeps the phase. The others ended +0.11 and +0.15 eV from it. No larger cell was searched, and no other phase unless this film or a like one fell into it. Every atom was free, with no symmetry. The other functionals' values are single points on that structure and on its crystal's. Quantum ESPRESSO's are from its version 7.5, on PseudoDojo's norm-conserving files at 90 Ry. By our own marks, a film keeps its phase if at most a twentieth of its middle layers' bonds break, as few are new, and as vectors they lie within 0.42 Å of the crystal's on average. A bond that moves by over 1.2 Å counts as broken.", "known_errors": ["r²SCAN+rVV10's bare surface energies, as means over Wulff shapes, against 17 measured on oxides, nearly all by calorimetry on powders: 28% off on average (our mark is 25%), and 7 are too large in size; the changes between them are 79% off (mark 50%), and 37 of 49 go the right way. This missed our marks. The measurements disagree too: monoclinic ZrO2 has 3.45 J/m² by its heat of solution (Radha et al., 2009), and 1.93 by that of adsorbing water (Drazin and Castro, 2015).", "r²SCAN+rVV10's shifts of the outer atoms, against 18 from diffraction on TiO2, Al2O3, MgO and ZnO: 64% off on average (our mark is 40%), and 12 are too large in size; 16 of 18 have the right sign. This missed our marks.", "The crystals' ionisation energies in HSE06, one-shot or self-consistent, against 9 from photoemission on oxides and GaN: 7% off on average (our mark is 10%), and 3 are too large in size; the changes between them are 71% off (mark 50%), and 24 of 27 go the right way. This missed our marks.", "A search with twice the effort, from another seed, found a lower form, by over 0.02 J/m², in 0 of 40 bare films that keep their phase. The largest gain was 0.00 J/m², or 0% of their mean surface energy.", "The records give the forms so found, but a film with no such start may have missed as much.", "In PBEsol, Quantum ESPRESSO's energies for each area differ from VASP's by 1.1% on average, in 82 of our bare films.", "On average over the 306 of our bare Hf0.5Zr0.5O2 films that had both, one-shot HSE06 differs from self-consistent HSE06 by 0.2% in the energy for each area, +0.05 eV (+0.6%) in the ionisation energy and +0.13 eV (+2.4%) in the gap."], "thickness_at_the_crystal's_density_nm": 1.29, "r²SCAN+rVV10_phase": "Of the 67 bonds that its middle has as cut, it has broken 0, and it has made 0 new. As vectors they lie 0.06 Å from the crystal's. The coordination there is 6.8. So it keeps its phase.", "energies": {"about": "The film's energy over that of its crystal, for the area of its two faces, so it's their mean.", "surface_energy_J_per_m2": {"r²SCAN+rVV10": 2.034, "r²SCAN": 1.8, "PBEsol": 1.7, "LDA": 1.936, "one-shot HSE06": 1.681, "HSE06": 1.677, "PBEsol in Quantum ESPRESSO": 1.702, "spread_as_percent_of_the_main_value": 18}, "the_compound's_usual_phase": "monoclinic (P2₁/c)", "the_film's_energy_over_that_phase's_crystal_meV_per_cation": {"r²SCAN+rVV10": 681.7, "r²SCAN": 603.3, "PBEsol": 569.9, "LDA": 649.1, "one-shot HSE06": 563.3, "HSE06": 562.0}}, "r²SCAN+rVV10_stress": {"about": "The film's stress beyond its crystal's, as the mean of its two faces. It's positive where a face would shrink, and x is along the cell's first axis.", "surface_stress_N_per_m": {"xx": -0.34, "yy": 3.67, "xy": 0.02}}, "levels_eV": {"the_top's_vacuum_over_the_bottom's": {"r²SCAN+rVV10": -0.4, "r²SCAN": -0.4, "PBEsol": -0.38, "LDA": -0.38, "HSE06": -0.43}, "about_the_edges": "Against the vacuum beside each face. The film's own edges are its last filled and first empty levels, wherever in the film they lie. The crystal's edges are those of the bulk, placed by the mean potential at the middle layers' cations, so they leave out surface states and confinement.", "the_film's_own_edges": {"r²SCAN+rVV10": {"top": {"ionisation_energy": 6.03, "electron_affinity": 2.07}, "bottom": {"ionisation_energy": 6.43, "electron_affinity": 2.47}, "gap": 3.95}, "one-shot HSE06": {"top": {"ionisation_energy": 6.8, "electron_affinity": 1.66}, "bottom": {"ionisation_energy": 7.2, "electron_affinity": 2.06}, "gap": 5.14}, "HSE06": {"top": {"ionisation_energy": 6.72, "electron_affinity": 1.69}, "bottom": {"ionisation_energy": 7.14, "electron_affinity": 2.12}, "gap": 5.03}}, "the_crystal's_edges": {"r²SCAN+rVV10": {"top": {"ionisation_energy": 6.33, "electron_affinity": 2.06}, "bottom": {"ionisation_energy": 6.73, "electron_affinity": 2.46}, "gap": 4.27}, "one-shot HSE06": {"top": {"ionisation_energy": 7.06, "electron_affinity": 1.61}, "bottom": {"ionisation_energy": 7.46, "electron_affinity": 2.01}, "gap": 5.45}, "HSE06": {"top": {"ionisation_energy": 6.97, "electron_affinity": 1.62}, "bottom": {"ionisation_energy": 7.4, "electron_affinity": 2.05}, "gap": 5.35}}}, "r²SCAN+rVV10_structure": {"about": "Coordinations are Hoppe's effective ones, with their weighted bond lengths. An anion's charge is Bader's, with its hydrogens'. A face's anions are those down to 1.2 Å under its outer layer of cations.", "space_group_within_0.05_A": "P1", "its_cut_leaves_two_like_faces": false, "the_crystal": {"coordination": 6.7, "bond_A": 2.134, "bader_charge_e": 2.66, "anions": ["4 O on 3 cations at 2.09 Å, -1.31 e", "4 O on 4 cations at 2.20 Å, -1.36 e"]}, "layers_of_cations_from_the_top": {"coordination": [5.2, 6.5, 6.8, 6.7, 6.8, 6.2, 4.6], "bond_A": [2.07, 2.131, 2.132, 2.137, 2.135, 2.119, 2.055], "bader_charge_e": [2.59, 2.65, 2.66, 2.66, 2.66, 2.65, 2.57]}, "spacings_between_them_A": [1.284, 2.26, 1.5, 2.156, 1.565, 2.027], "their_changes_from_the_crystal's_percent": [-16.5, 5.5, -2.4, 0.6, 1.8, -5.4], "each_face's_anions_and_any_foreign_ones_inside": {"top": ["1 O on 2 cations at 1.98 Å, -1.21 e", "4 O on 3 cations at 2.13 Å, -1.32 e"], "bottom": ["2 O on 2 cations at 2.00 Å, -1.25 e", "2 O on 3 cations at 2.19 Å, -1.33 e"]}, "cell_A": [[5.107, 0.0, 0.0], [0.842, 7.361, 0.0], [0.0, 0.0, 26.4]], "fractional_positions": {"O": "0.3370 0.9913 0.7339; 0.9122 0.6253 0.7301; 0.8347 0.1517 0.7235; 0.3280 0.3531 0.6961; 0.4902 0.6654 0.6851; 0.9968 0.8697 0.6557; 0.8883 0.3825 0.6499; 0.5239 0.0108 0.6442; 0.3959 0.4941 0.5952; 0.0342 0.1248 0.5900; 0.9286 0.6447 0.5839; 0.4309 0.8406 0.5518; 0.5834 0.1605 0.5479; 0.0747 0.3656 0.5162; 0.9747 0.8822 0.5121; 0.6008 0.5066 0.5053; 0.4880 0.9965 0.4555; 0.1139 0.6231 0.4503; 0.0132 0.1422 0.4435; 0.5117 0.3423 0.4122; 0.6584 0.6609 0.4096; 0.1656 0.8627 0.3773; 0.0501 0.3901 0.3736; 0.6843 0.9962 0.3634; 0.1991 0.1289 0.3162; 0.5539 0.4766 0.3159; 0.0308 0.6565 0.2987; 0.7947 0.1522 0.2661", "Hf": "0.6898 0.4198 0.7134; 0.1661 0.1212 0.6725; 0.7642 0.9219 0.5849; 0.2395 0.6284 0.5275; 0.8417 0.4211 0.4459; 0.3275 0.1305 0.3889; 0.9445 0.9401 0.3084", "Zr": "0.6818 0.8888 0.7121; 0.1573 0.5956 0.6557; 0.7638 0.3766 0.5721; 0.2468 0.0861 0.5159; 0.8518 0.8733 0.4341; 0.3307 0.5872 0.3726; 0.9119 0.3784 0.2996"}}, "run_times": ["a search of the faces with the learned potential PET-MAD, 2 runs (42 atoms): 368 to 643 s each on 16 vCPUs (AMD EPYC).", "relaxations with the learned potential PET-MAD (42 atoms): 35 s on 8 vCPUs (AMD EPYC).", "a film's PBEsol single point in Quantum ESPRESSO (42 atoms): 364 s on 16 vCPUs (Intel Xeon).", "a crystal's PBEsol single point in Quantum ESPRESSO (12 atoms): 61 s on 8 vCPUs (AMD EPYC)."]}